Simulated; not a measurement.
{"formula": "CsGdHgSe3", "space_group": "Cmcm", "property": "relaxed structure and ground state", "method": {"name": "BLYP", "program": "dft", "in_general": "The crystal is relaxed with density functional theory in a plane-wave PAW code, using BLYP, a GGA functional, with spin. DFT starts from a learned potential's guess (PET-MAD or PET-OMat) where that lies near the starting structure, and from the starting structure too where the guess goes far. A few collinear magnetic orders are tried wherever a moment survives, and the relaxation keeps the starting symmetry unless such an order lowers it. All this is at 0 K, for perfectly ordered crystals, without zero-point energy, spin–orbit coupling, a Hubbard U or long-range dispersion forces."}, "values": {"volume_Å3_per_atom": 36.1, "density_g_per_cm3": 5.58, "formation_energy_eV_per_atom": -1.228, "band_gap_eV": 1.13, "least_direct_gap_eV": 1.13, "magnetic_order": "antiferromagnetic", "net_spin_moment_μB_per_formula_unit": 0.0, "largest_atomic_spin_moment_μB": 6.87}, "structure": {"cell": {"a": 4.465, "b": 16.83, "c": 11.53}, "sites": [["Cs", "4c", 0, 0.2611, 0.25], ["Gd", "4a", 0, 0, 0], ["Hg", "4c", 0, 0.5504, 0.25], ["Se", "4c", 0, 0.9446, 0.25], ["Se", "8f", 0, 0.3837, 0.5412]], "relaxed_in": "BLYP", "starting_structure": "a measured one from the Crystallography Open Database", "before_relaxation": {"space_group": "Cmcm", "cell": {"a": 4.276, "b": 15.877, "c": 11.114}, "sites": [["Cs", "4c", 0, 0.2566, 0.25], ["Gd", "4a", 0, 0, 0], ["Hg", "4c", 0, 0.546, 0.25], ["Se", "4c", 0, 0.9392, 0.25], ["Se", "8f", 0, 0.3772, 0.544]]}}, "measured": ["Measured at 153 K: a = 4.276 Å, b = 15.877 Å and c = 11.114 Å (Mitchell et al., Inorganic Chemistry, 2003; COD 4313801). The relaxed volume is 14.8% larger. In the measured cell, the relaxed fractional coordinates put every atom within 0.11 Å of its measured place."], "notes_on_the_results": {"notes": ["Relaxed CsGdHgSe₃: space group Cmcm, 12 atoms in the primitive cell, 36.10 Å³ per atom, 5.58 g/cm³", "Neighbours: Cs has 8 Se (2 at 3.81, 2 at 3.94 and 4 at 4.09 Å). Gd has 6 Se (4 at 3.01 and 2 at 3.03 Å) [GdSe₆ octahedron, angles 84 to 96°]. Hg has 4 Se (2 at 2.65 and 2 at 2.86 Å) [HgSe₄ tetrahedron, angles 103 to 131°]. Se1 has 2 Hg at 2.86 Å, 2 Gd at 3.03 Å and 2 Cs at 3.81 Å. Se2 has 1 Hg at 2.65 Å, 2 Gd at 3.01 Å and 3 Cs (1 at 3.94 and 2 at 4.09 Å). The shortest Gd–Hg distance is 3.74 Å.", "Formation energy: −1.228 eV per atom, from bcc Cs (space group Im-3m), hcp Gd (space group P6_3/mmc, antiferromagnetic in BLYP, unlike the real metal), solid Hg (space group R-3m) and trigonal Se (space group P3_121).", "Magnetism: antiferromagnetic, with no net moment. Spins are opposed in all of the Gd–Gd pairs at 4.46 Å and in all at 5.77 Å. The spins form alternating (112) layers, 3.5 Å apart. The pairs that Se bridges at over 140° are Gd–Se–Gd at 5.77 Å (144°), all opposed. The moments within atomic spheres, whose radii are about 0.4 of each atom's shortest bond and so grow with it, are Gd ±6.87 μB.", "This is the lowest state found from nine collinear starts. On the structure relaxed from parallel spins, rougher runs with fewer k-points give the states these energies in meV per Gd, by the share of Gd–Gd pairs that are opposed: this order (all at 4.46 Å, all at 5.77 Å and half at 8.71 Å), −4.7; all at 4.46 Å, half at 5.77 Å and half at 8.71 Å, −4.0; all at 4.46 Å, none at 5.77 Å and half at 8.71 Å, −3.3; none at 4.46 Å, all at 5.77 Å and all at 8.71 Å, −1.6; parallel, 0. With the full k-points, and relaxed only where that promised a gain, this state lies 4.5 meV per Gd below parallel spins. Relaxing this order promised next to no gain, so its structure is the one to which the parallel start relaxed. The list leaves out further states, from −1.6 up.", "Band gap (BLYP): 1.13 eV, direct. That is in the zone of the magnetic cell, which is twice as large as the crystal's primitive cell and folds its bands."]}, "run_times": {"this_calculation": ["BLYP single point, 9 runs (spin-polarised): from 26 s (12 atoms, 24 k-points) to 1.8 min (12 atoms, 160 k-points) on 4 vCPUs (Intel Xeon), summing to 7.3 min.", "BLYP single point, 3 runs (24 atoms, 24 k-points, spin-polarised, light settings): 10 to 12 s each on 16 vCPUs (AMD EPYC), summing to 33 s.", "BLYP relaxation (12 atoms, 24 k-points, spin-polarised, 7 steps): 45 s on 4 vCPUs (Intel Xeon).", "BLYP relaxation, 4 runs (spin-polarised): from 11 s (12 atoms, 120 k-points, 2 steps) to 36 s (24 atoms, 72 k-points, 2 steps) on 16 vCPUs, summing to 76 s.", "BLYP single point with band energies, 2 runs (24 atoms, 72 k-points, spin-polarised): 82 s (bands at 41 k-points) and 4.3 min (bands at 54 k-points) on 16 vCPUs.", "Together these used 2.5 vCPU-hours."]}}